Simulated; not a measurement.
{"formula": "Na3Bi2NpTe6", "space_group": "C2/m", "property": "effective masses", "method": {"name": "r²SCAN+rVV10 without spin–orbit coupling or phonons, as the bare bands' conductivity masses, averaged over each edge's carriers at 300 K", "program": "The DFT code and BoltzTraP2 26.3.1"}, "notes": ["A carrier's mass is the harmonic mean over directions.", "The distance to the next band is the least at one k-point, among the states within 0.1 eV of the edge.", "The masses are averaged over magnetic domains.", "The moments are held in their order, which a real crystal may have lost at 300 K. Another order, even of nearly the same energy, can halve or double a heavy mass.", "In reality an actinide's 5f bands are much changed by spin–orbit coupling and by correlation, which are left out, so the figures for any edge that is made of them are only a rough guide.", "The remaining notes are on the crystal's structure and ground state.", "A partly filled 5f shell has several states in r²SCAN, and a calculation can end in one that is up to 0.1 eV per atom above the lowest, with another gap and another ranking of the magnetic orders.", "The ground state's moments on neptunium are the spins alone, without the orbital moments that spin–orbit coupling brings. The real moments on neptunium, and their order, may be quite different, or they may vanish.", "The ground state's band edges weren't searched for again with spin–orbit coupling, so its gap with that may be too wide. The ground state's two gaps alone don't show whether spin–orbit coupling has inverted the bands.", "With moments on an open 5f shell, the gap in r²SCAN+rVV10 was typically one to two thirds of HSE06's in our tests, both without spin–orbit coupling, which may narrow them.", "With spin–orbit coupling a gap in r²SCAN+rVV10 is usually too narrow, unless the bands are inverted, so it needn't be nearer the real one than the gap without.", "r²SCAN+rVV10 can choose the wrong magnetic order, or give one to a crystal that really has none."], "caution": "Some of these results are doubtful; see the notes after them.", "structure": {"cell": {"a": 7.751, "b": 13.424, "c": 7.922, "beta": 108.99}, "sites": [["Na", "2a", 0, 0, 0], ["Na", "4g", 0, 0.3303, 0], ["Bi", "4h", 0, 0.1665, 0.5], ["Np", "2d", 0, 0.5, 0.5], ["Te", "4i", 0.245, 0, 0.7428], ["Te", "8j", 0.2479, 0.332, 0.7406]], "relaxed_in": "r²SCAN+rVV10", "starting_structure": "a calculated one from the Alexandria database"}, "values": {"electron_mass_mₑ": 0.9, "electron_masses_by_direction_mₑ": {"along a": 0.64, "along b": 0.65, "normal to the ab plane": 4.2}, "electron_density_of_states_mass_mₑ": 2.0, "effective_density_of_conduction_states_at_300_K_per_cm3": 7e+19, "distance_to_the_next_conduction_band_of_its_spin_eV": 0.03, "hole_mass_mₑ": 10, "hole_masses_by_direction_mₑ": {"normal to the ab plane": 5.7, "along b": 11, "along a": 32}, "hole_density_of_states_mass_mₑ": 5.7, "effective_density_of_valence_states_at_300_K_per_cm3": 3.4e+20, "distance_to_the_next_valence_band_of_its_spin_eV": 0.04}, "ground_state": {"method": "r²SCAN+rVV10", "program": "dft", "energy_above_hull_meV_per_atom": 3, "magnetic_order": "antiferromagnetic"}, "notes_on_the_results": {"notes": ["Spin–orbit coupling, which is left out, takes much of r²SCAN+rVV10's gap, so the real masses may be far from these, and even several times lighter.", "The magnetic cell is twice as large as the crystal's primitive cell. That folds the bands, so the next band can be the same one, brought from another wavevector.", "The remaining notes are on the crystal's structure and ground state.", "The spins lie 7.8 Å or more apart and hardly couple, so they would be paramagnetic at all but the lowest temperatures."], "on_the_method": {"known_error": "We have no test on magnets or on bands as narrow as its holes', whose masses depend strongly on the functional, and whose real carriers often hop as small polarons."}}, "run_times": {"this_property": ["r²SCAN+rVV10 single point with band energies, 7 runs (24 atoms, 64 k-points, spin-polarised): from 3.0 min (bands at 1 k-point) to 10 min (bands at 320 k-points) on 16 vCPUs (Intel Xeon), summing to 51 min.", "BoltzTraP2, band interpolation and Boltzmann transport (24 atoms, 22 bands, 715 irreducible k-points): 33 s on 4 vCPUs (Intel Xeon).", "Together these used 14 vCPU-hours."]}}